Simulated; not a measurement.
{"formula": "Ti3V3Pt2", "space_group": "Pmm2", "property": "electric field gradients and quadrupole couplings", "method": {"name": "r²SCAN", "program": "dft", "known_error": "These runs use the DFT code's usual PAW data, as the ground state did."}, "notes": ["The gradients are for atoms at rest. Vzz is the tensor's principal value of largest size. A coupling is the size of eQVzz/h, for the isotope's tabulated quadrupole moment Q (Stone, IAEA, INDC(NDS)-0833, 2021). A site's number counts its element's sites in the structure's order.", "Spin–orbit coupling is left out, which can move the gradients at and beside Pt. In our tests it moved some heavy elements' by next to nothing, and Bi's in Bi₂Se₃ by over half.", "The gradients are those of the magnetic state, whose order, uneven filling of the orbitals or slight distortion can give a site a gradient or an asymmetry that the structure's symmetry forbids. Where it makes a site's atoms differ, the largest is given. An NQR line leaves out the hyperfine field of that order, which would split it."], "caution": "Some of these results are doubtful; see the notes after them.", "values": {"sites": {"Ti1": {"Vzz_1e21_V_per_m2": 3.27, "asymmetry": 0.35, "isotope": "49Ti", "quadrupole_coupling_size_MHz": 19.5, "highest_NQR_line_MHz": 4.13}, "Ti2": {"Vzz_1e21_V_per_m2": 4.43, "asymmetry": 0.13, "isotope": "49Ti", "quadrupole_coupling_size_MHz": 26.5, "highest_NQR_line_MHz": 5.66}, "V1": {"Vzz_1e21_V_per_m2": 2.56, "asymmetry": 0.75, "isotope": "51V", "quadrupole_coupling_size_MHz": 3.21, "highest_NQR_line_MHz": 0.647}, "V2": {"Vzz_1e21_V_per_m2": -0.74, "asymmetry": 0.79, "isotope": "51V", "quadrupole_coupling_size_MHz": 0.928, "highest_NQR_line_MHz": 0.186}, "Pt1": {"Vzz_1e21_V_per_m2": -3.03, "asymmetry": 0.83, "Vzz_axis": "along c"}, "Pt2": {"Vzz_1e21_V_per_m2": 5.61, "asymmetry": 0.69, "Vzz_axis": "along c"}}}, "structure": {"cell": {"a": 4.878, "b": 4.916, "c": 4.916}, "sites": [["Ti", "1a", 0, 0, 0], ["Ti", "2h", 0.5, 0.2521, 0.257], ["V", "1a", 0, 0, 0.5071], ["V", "2f", 0.2494, 0.5, 0.7526], ["Pt", "1b", 0, 0.5, 0.2538], ["Pt", "1c", 0.5, 0, 0.756]], "relaxed_in": "r²SCAN", "starting_structure": "a calculated one from the Open Quantum Materials Database"}, "ground_state": {"method": "r²SCAN", "program": "dft", "energy_above_hull_meV_per_atom": 6, "magnetic_order": "antiferromagnetic"}, "notes_on_the_results": {"notes": ["By Löwdin's projections in the DFT code, Pt1's d orbitals hold 8.81 electrons, and dxy + dx²−y² − (dxz + dyz)/2 − dz² is +0.02, with z along the axis of Vzz; Pt2's d orbitals hold 8.81 electrons, and dxy + dx²−y² − (dxz + dyz)/2 − dz² is −0.02, with z along the axis of Vzz. These counts move charge from anions to cations, so they compare only between sites with like neighbours, and to about 0.03 electron. A positive imbalance makes Vzz more positive, but uneven p orbitals, which aren't counted, often outweigh it.", "The gradient at Pt1 and Pt2 is what is left of large parts that cancel.", "At Ti1, Ti2, V1 and V2, a coarser mesh of k-points may change the gradient by up to a quarter, or by 0.04 × 10²¹ V/m² where it is small.", "We haven't compared a gradient at Pt1 and Pt2 with measurement, so the known error doesn't cover it.", "Where the asymmetry is near 1, Vzz's sign and axis say little.", "The remaining notes are on the crystal's structure and ground state.", "The crystal lies 6 meV per atom above another structure of this formula, one from OQMD in space group R32.", "Only some starts reach its moments, and DFT often gives such a metal moments that the real one lacks, so this one's may not be real."]}, "run_times": {"this_property": ["r²SCAN single point with electric field gradients (16 atoms, 800 k-points, spin-polarised): 7.0 min on 16 vCPUs (Intel Xeon).", "r²SCAN single point with electric field gradients on a coarser k-mesh as a check (16 atoms, 350 k-points, spin-polarised): 2.0 min on 16 vCPUs (Intel Xeon).", "r²SCAN single point (16 atoms, 350 k-points, spin-polarised): 81 s on 16 vCPUs (AMD EPYC).", "Together these used 2.8 vCPU-hours."]}}